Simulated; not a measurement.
{"formula": "YAg3Sc2Te6", "space_group": "C2/m", "property": "band gap", "method": {"name": "HSE06, without phonons or spin–orbit coupling, but for the values that name the coupling", "program": "dft", "known_error": "In our tests on 80 compounds of Cu or Ag, HSE06 missed the measured gap by 0.35 eV on average, and was usually too narrow."}, "notes": ["HSE06's band edges were sought on its k-mesh, at points where the ground state's bands lie at or near their edges, and where its own levels pointed to a narrower gap. So a place that symmetry doesn't fix is usually taken from those bands, and is only rough.", "The change that spin–orbit coupling makes to the gap is from HSE06 made self-consistent with it.", "Coordinates of k are in the reciprocal axes of the conventional cell."], "structure": {"cell": {"a": 7.364, "b": 12.762, "c": 7.355, "beta": 109.26}, "sites": [["Ag", "2a", 0, 0, 0], ["Ag", "4g", 0, 0.3398, 0], ["Y", "2d", 0, 0.5, 0.5], ["Sc", "4h", 0, 0.1679, 0.5], ["Te", "4i", 0.2351, 0, 0.7462], ["Te", "8j", 0.246, 0.1729, 0.2541]], "relaxed_in": "r²SCAN+rVV10", "starting_structure": "a calculated one from the Alexandria database"}, "values": {"band_gap_eV": 1.18, "gap_type": "indirect", "valence_top_at": "zone-boundary point k = (0, 0, 0.5)", "conduction_bottom_at": "zone-boundary point k = (0, 1, 0)", "least_direct_gap_eV": 1.58, "least_direct_gap_at": "near k = (0, 0.67, 0)", "band_gap_with_spin_orbit_eV": 0.9, "least_direct_gap_with_spin_orbit_eV": 1.48}, "ground_state": {"method": "r²SCAN+rVV10", "program": "dft", "energy_above_hull_meV_per_atom": 65, "band_gap_eV": 0.71, "band_gap_with_spin_orbit_eV": 0.47, "magnetic_order": "none"}, "run_times": {"this_property": ["HSE06 single point with band energies, 2 runs (12 atoms): 15 s (18 k-points, bands at 1 k-point) and 46 s (60 k-points, bands at 7 k-points) on 16 vCPUs (AMD EPYC).", "HSE06 single point (12 atoms, 60 k-points): 30 s on 16 vCPUs (AMD EPYC).", "HSE06+SOC single point with band energies (12 atoms, 18 k-points, bands at 1 k-point): 65 s on 32 vCPUs (AMD EPYC).", "Together these used 59 vCPU-minutes."]}}